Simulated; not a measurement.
{"formula": "Ti4InSn", "space_group": "C2/m", "property": "Mössbauer parameters", "of": {"nucleus": "119Sn"}, "method": {"name": "r²SCAN", "program": "dft", "known_error": "In our tests its isomer shifts missed 27 measured ones by 0.12 mm/s on average, and its splittings were typically a quarter off, and too large for tin(II)."}, "notes": ["The parameters are for atoms at rest. Velocities are for the γ ray of 23.87 keV. The splitting has the sign of eQVzz, for the excited level's tabulated quadrupole moment Q of −132 mb (Stone, IAEA, INDC(NDS)-0833, 2021).", "The isomer shift is against CaSnO₃ or SnO₂, from the density at the nucleus by a straight line that is fitted to the measured shifts of 27 sites. How well it ranks similar crystals hasn't been tested.", "Spin–orbit coupling is left out, which can move the gradients at and beside In and Sn. In our tests it moved some heavy elements' by next to nothing, and Bi's in Bi₂Se₃ by over half."], "structure": {"cell": {"a": 10.105, "b": 3.151, "c": 7.407, "beta": 111.51}, "sites": [["Ti", "4i", 0.3279, 0, 0.6634], ["Ti", "4i", 0.3286, 0, 0.1649], ["In", "2a", 0, 0, 0], ["Sn", "2c", 0, 0, 0.5]], "relaxed_in": "r²SCAN", "starting_structure": "a calculated one from the Alexandria database"}, "values": {"sites": {"Sn": {"isomer_shift_mm_per_s": 1.66, "quadrupole_splitting_mm_per_s": -1.07, "Vzz_1e21_V_per_m2": 12.9, "asymmetry": 0.07, "Vzz_axis": "along b (towards a neighbouring Sn)"}}}, "ground_state": {"method": "r²SCAN", "program": "dft", "energy_above_hull_meV_per_atom": 41, "magnetic_order": "none"}, "notes_on_the_results": {"notes": ["By Löwdin's projections, Sn's valence shell holds 1.37 s and 3.19 p electrons, of which the p orbital along the axis of Vzz holds 0.94 electrons, and the two across it 1.13 each on average. These counts move charge from anions to cations, so they compare only between sites with like neighbours, and to about 0.03 electron. In our tests an imbalance of under 0.2 electron followed the gradient poorly. In a few test crystals an s electron was worth about +3.6 mm/s of shift, and a p electron −0.4."]}, "run_times": {"this_property": ["r²SCAN single point with electric field gradients, 2 runs (6 atoms): 14 s (1,920 k-points) and 25 s (3,888 k-points) on 16 vCPUs (AMD EPYC).", "r²SCAN single point (6 atoms, 972 k-points): 12 s on 16 vCPUs (AMD EPYC).", "Together these used 14 vCPU-minutes."]}}